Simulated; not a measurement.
{"formula": "VPt2Al4", "space_group": "R-3m", "property": "optical response and colour of a metal", "method": {"name": "r²SCAN", "program": "dft", "known_error": "In our tests on 21 metals, its reflectance near 633 nm missed the measured one by 4 percentage points in the median, but by 19 to 28 in copper, TiN and AuAl₂, and in an earlier test by 38 in VN."}, "notes": ["The spectrum is that of independent particles, without local fields or spin–orbit coupling. The free electrons' damping isn't calculated, but taken as 0.1 eV. The transitions between bands are smeared by 0.1 eV, and their lifetimes, which would smooth peaks and dips, are left out.", "A reflectance is a flat surface's at normal incidence, and the colour is that of its mirror reflection in daylight. They and ε are means over polarisations. The film is free-standing and has that mean ε, and the sunlight is AM1.5G. The sphere is far smaller than the wavelength, and a value for a range is a mean over photon energy.", "These are the figures of the magnetic order that is given, and can change much with that order. The plasma energy and colour can be far off if the moments are false.", "The lowest plasmon is taken as the first energy at which ε₁ rises through zero with an ε₂ under 2, or under 5 if that zero is sharp. The strongest peak of energy loss can lie far higher. Over 8 eV ε₁ often grazes zero, so the plasmon can be many eV wide, and another zero could have counted. Its energy hasn't been tested against measurement.", "The remaining notes are on the crystal's structure and ground state.", "r²SCAN can give a metal moments that are too large, or that the real one lacks, and can choose the wrong order."], "values": {"unscreened_plasma_energy_of_free_electrons_eV": 4.71, "least_unscreened_plasma_energy_over_polarisations_eV": 3.8, "polarisation_of_plasmon_and_onset": "across c", "lowest_plasmon_eV": 18.98, "interband_onset_eV": null, "reflectance_percent": {"450 nm": 39, "550 nm": 40, "633 nm": 37, "650 nm": 38}, "permittivity_at_633_nm": {"ε1": 3.0, "ε2": 9.8}, "interband_ε2": {"0.5 eV": 21, "0.75 eV": 36, "1 eV": 25, "1.25 eV": 14, "1.5 eV": 10, "2 eV": 9.6, "3 eV": 9.7, "5 eV": 9.9}, "colour_CIELAB": {"L*": 69, "a*": -3, "b*": 0, "C*": 3}, "sunlight_absorbed_by_an_opaque_piece_percent": 49, "daylight_through_a_10_nm_film_percent": 38, "width_of_hyperbolic_range_eV": 0.0, "absorption_of_a_small_sphere_in_water_um2_per_um3": {"400 to 700 nm": 17, "700 to 1350 nm": 10}, "mean_interband_ε2_from_800_to_2500_nm": 22}, "structure": {"cell": {"a": 4.27, "c": 20.547}, "sites": [["V", "3a", 0, 0, 0], ["Pt", "6c", 0, 0, 0.253], ["Al", "6c", 0, 0, 0.1301], ["Al", "6c", 0, 0, 0.3848]], "relaxed_in": "r²SCAN", "starting_structure": "a guess, made by putting other elements into another crystal's structure, and relaxing or resizing it with learned potentials"}, "ground_state": {"method": "r²SCAN", "program": "dft", "energy_above_hull_meV_per_atom": 0, "magnetic_order": "ferromagnetic"}, "notes_on_the_results": {"notes": ["The free electrons' plasma energy is 4.71 eV (5.1 across c and 3.8 along c). The plasmon is given for light polarised across c, where the crystal conducts best. That polarisation's ε₁ first rises through zero at 1.63 eV, but with an ε₂ of 8.9 that is too damped to count as a plasmon. The lowest zero that is sharp, or has little loss, is the plasmon at 18.98 eV.", "Up to 8 eV, the mean ε₂ of the transitions between bands has local peaks of 36 at 0.8 eV and 11 at 5.5 eV. For light polarised across c, the ε₂ of the transitions between bands is already over 1 at 0.3 eV, the lowest energy that is looked at, so no onset is given. A clear window, in which it stays under 1 just above the plasmon, is looked for only where the plasmon lies under 5 eV.", "At 633 nm, depending on the polarisation, it reflects 36% across c and 40% along c, a contrast of 4 points.", "Between 0.5 and 5 eV, a small sphere of it in water absorbs with its most prominent peak at 1.56 eV, where its cross-section for each volume is 16 μm² per μm³ and ε is −1.5 + 8.7i for the polarisation that absorbs most. By 5 eV that cross-section has risen further, to 40. The sphere's plasmon needs ε₁ near −3.5 and a small ε₂.", "From 1.63 eV to 1.80 eV, ε₁ is negative for one polarisation and positive for another, and that is the widest of several such stretches. But to count as hyperbolic it has to be larger in size than ε₂ in both, and no such range is 0.05 eV wide. Within that stretch it comes nearest at 1.71 eV, where ε is 1.2 + 9.3i across c and −1.5 + 12i along c."]}, "run_times": {"this_property": ["r²SCAN single point with independent-particle optics (7 atoms, 1,024 k-points, 49 empty bands, k·p interpolation between the k-points, spin-polarised): 11 min on 4 vCPUs (AMD EPYC)."]}}